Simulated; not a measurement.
{"formula": "Pd7P", "space_group": "Aea2", "property": "relaxed structure and formation energy", "method": {"name": "r²SCAN", "program": "dft", "known_error": "On alloys and other crystals with few anions or none in our tests, it missed measured formation enthalpies by 0.05 eV per atom and volumes by 1.5% on average. Its competing phases and elements may have used any of our builds. Put on one zero, their energies agreed within 0.13 meV per atom in nine of ten, but about one magnetic run in fifty ended in another state."}, "notes": ["A learned potential took the relaxation's first steps, and DFT finished it. No distortion of lower symmetry was looked for, except any that an order of spins or orbitals brings, so the crystal may be unstable against one.", "The hull is built from a list of measured and predicted phases of these elements, in the same method. Most of those were relaxed by a learned potential and then loosely by DFT, which in a few left the potential's cell as it was.", "In our tests the cohesive energies of 22 transition metals missed by 0.4 eV per atom on average, and a compound carries its elements' errors in proportion.", "The states at the Fermi level are averaged over about 0.1 eV.", "A label such as Pd1 counts that element's sites, in the structure's order.", "The formation energy is relative to fcc Pd (ferromagnetic in r²SCAN, unlike the real metal; the moments lower that metal by about 10 meV per Pd atom) and black P (measured enthalpies usually start from red P or else from white P, which lies higher).", "Our list of phases has no other structure of this formula, so none was compared."], "values": {"formation_energy_eV_per_atom": -0.225, "energy_above_hull_meV_per_atom": 64, "cohesive_energy_eV_per_atom": 4.24, "band_gap_eV": 0.0, "states_at_fermi_level_per_eV_per_atom": 0.52, "unenhanced_sommerfeld_coefficient_mJ_per_K2_per_mol_of_atoms": 1.23, "density_g_per_cm3": 10.81, "volume_Å3_per_atom": 14.9, "magnetic_order": "none", "dimensions_of_bonding": 3, "is_polar": true, "nearest_neighbours_Å": {"Pd–P": 2.29}, "neighbours": {"Pd1": "2 P at 2.29 and 3.09 Å and 10 Pd at 2.72 to 3.10 Å", "Pd2": "1 P at 2.48 Å and 10 Pd at 2.66 to 2.92 Å [1 more P at 3.20 Å]", "Pd3": "1 P at 2.37 Å and 10 Pd at 2.69 to 2.97 Å", "Pd4": "1 P at 2.34 Å and 10 Pd at 2.66 to 2.97 Å", "P": "8 Pd (7 at 2.29 to 2.48 and 1 at 3.09 Å)"}, "lowest_mixture_of_other_formulas": [{"formula": "Pd6P", "space_group": "P2_1/c", "share_of_atoms": 0.875, "formation_energy_eV_per_atom": -0.331, "structure_is_from": "the Materials Project"}, {"formula": "Pd", "share_of_atoms": 0.125}], "energy_above_that_mixture_meV_per_atom": 64}, "structure": {"cell": {"a": 9.057, "b": 9.77, "c": 5.387}, "sites": [["Pd", "4a", 0, 0, 0], ["Pd", "8b", 0.0447, 0.2342, 0.2635], ["Pd", "8b", 0.1914, 0.1095, 0.6488], ["Pd", "8b", 0.2156, 0.3691, 0.9098], ["P", "4a", 0, 0, 0.4257]], "relaxed_in": "r²SCAN", "before_relaxation": {"source": "a calculated one from the Open Quantum Materials Database", "space_group": "Aea2", "cell": {"a": 9.168, "b": 9.83, "c": 5.443}, "sites": [["Pd", "4a", 0, 0, 0], ["Pd", "8b", 0.0439, 0.2345, 0.2665], ["Pd", "8b", 0.1926, 0.1096, 0.6509], ["Pd", "8b", 0.216, 0.3685, 0.911], ["P", "4a", 0, 0, 0.4266]]}}, "notes_on_the_results": {"notes": ["No lower state came from starting with parallel spins."]}, "run_times": {"relaxation_and_ground_state": ["The learned potential PET-MAD, first guess at the structure, which DFT may not use (16 atoms): 13 s on 4 vCPUs (AMD EPYC).", "r²SCAN single point, 2 runs (16 atoms): 25 s (128 k-points, light settings) and 57 s (48 k-points, spin-polarised) on 4 vCPUs (Intel Xeon).", "r²SCAN single point, 3 runs (16 atoms): from 20 s (128 k-points, spin-polarised, light settings) to 27 s (384 k-points) on 16 vCPUs (Intel Xeon), summing to 69 s.", "r²SCAN relaxation (16 atoms, 180 k-points, 5 steps): 22 s on 16 vCPUs (Intel Xeon).", "r²SCAN single point with band energies (16 atoms, 180 k-points, bands at 188 k-points): 50 s on 16 vCPUs (Intel Xeon).", "Together these used 44 vCPU-minutes."]}}